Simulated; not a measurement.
{"material": "amorphous Sb₁₇Se₈₃", "nominal_atomic_percent": {"Sb": 17.0, "Se": 83.0}, "how_its_cells_were_made": "A learned potential (a NEP) made 4 melts of about 100 atoms. Molecular dynamics on the forces of r²SCAN+rVV10, by our DFT code at Γ and a low cutoff, cooled them from 1200 to 300 K at 14 K/ps, under 0.3 GPa. The same functional and build, without spin, then relaxed each glass's atoms and volume at 0 K. The load was chosen to bring six trial glasses near their measured densities when a learned potential cooled them. So fast a quench leaves more disorder than a real glass has, and keeps some of its melt's bonds. The composition may really crystallise or unmix.", "cell": "Number 3 of 4. One cell's values scatter about the glass's.", "atoms_in_the_cell": {"Sb": 18, "Se": 85}, "structure": {"method": "A quench on DFT's forces, last relaxed in r²SCAN+rVV10 by our DFT code.", "cubic_cell_side_angstrom": 14.841, "positions_angstrom": {"Sb": [[4.51, 9.61, 14.78], [10.67, 2.48, 10.77], [0.65, 9.58, 14.63], [1.67, 12.74, 7.72], [8.23, 3.16, 14.32], [4.37, 6.5, 8.67], [11.22, 2.1, 1.69], [6.73, 14.71, 1.12], [13.49, 6.31, 4.37], [9.83, 3.89, 4.75], [1.76, 1.28, 9.4], [5.83, 3.42, 10.41], [6.43, 9.48, 4.25], [6.1, 7.98, 11.54], [8.35, 10.9, 14.32], [2.61, 9.47, 3.52], [13.58, 13.8, 2.51], [1.71, 4.85, 6.4]], "Se": [[13.81, 6.48, 13.8], [2.15, 8.05, 1.37], [6.84, 6.36, 9.63], [0.74, 12.74, 1.21], [3.64, 7.68, 10.95], [2.22, 4.56, 14.23], [14.01, 3.42, 11.8], [0.92, 13.95, 10.63], [7.11, 8.85, 1.71], [10.55, 13.44, 1.34], [2.29, 2.23, 14.45], [6.23, 4.84, 3.07], [9.1, 11.17, 6.93], [6.02, 14.48, 11.68], [4.45, 14.31, 2.4], [3.73, 1.61, 3.03], [1.43, 12.9, 4.53], [8.77, 12.0, 1.87], [4.37, 10.91, 2.24], [3.35, 9.61, 8.33], [10.55, 3.68, 7.26], [9.85, 8.73, 10.26], [13.03, 12.92, 13.18], [6.98, 2.91, 8.02], [10.27, 7.7, 12.35], [6.44, 0.18, 5.92], [1.21, 6.54, 8.47], [11.72, 2.17, 4.21], [13.43, 0.98, 0.94], [11.89, 9.64, 2.66], [0.36, 13.5, 13.82], [8.48, 0.65, 4.82], [12.64, 12.2, 5.58], [9.53, 9.55, 5.24], [8.6, 0.09, 8.74], [12.22, 4.49, 1.13], [14.09, 3.97, 6.23], [12.44, 6.75, 8.23], [7.24, 5.41, 13.42], [13.04, 10.66, 12.48], [2.88, 0.19, 7.38], [3.53, 4.16, 9.51], [5.93, 11.71, 13.97], [4.37, 7.93, 4.69], [5.94, 2.07, 14.77], [6.13, 12.86, 5.08], [3.5, 11.2, 6.61], [0.88, 7.61, 12.95], [6.3, 10.15, 10.12], [14.1, 4.57, 2.44], [13.83, 8.36, 2.71], [10.25, 5.87, 8.01], [6.79, 11.47, 6.93], [9.7, 14.67, 14.34], [9.39, 12.86, 12.86], [13.88, 3.64, 8.62], [13.02, 5.54, 11.83], [4.42, 1.22, 11.01], [2.52, 12.31, 10.13], [6.37, 4.79, 6.73], [2.62, 10.84, 13.52], [14.04, 1.3, 8.68], [5.18, 3.77, 4.89], [13.03, 8.06, 6.42], [4.56, 6.15, 2.04], [0.16, 14.82, 4.5], [8.54, 10.64, 10.69], [8.46, 1.91, 12.03], [13.79, 10.42, 10.27], [10.66, 0.03, 9.88], [7.69, 1.65, 2.83], [14.6, 11.1, 5.12], [10.74, 8.63, 0.87], [6.92, 13.56, 9.76], [12.34, 2.0, 12.69], [10.87, 6.18, 4.25], [1.17, 8.73, 7.66], [1.39, 6.39, 4.43], [4.38, 5.39, 14.63], [1.72, 1.77, 1.83], [7.94, 7.85, 5.58], [11.89, 11.07, 9.01], [8.96, 7.4, 1.71], [9.34, 5.57, 12.23], [12.54, 12.98, 7.81]]}}, "density": {"method": "The volume that r²SCAN+rVV10 gave in our DFT code, after its own quench.", "known_error": "It wasn't checked against measurements of glasses with Sb or Te.", "g_per_cm3": 4.52}, "thermal_conductivity": {"method": "Calculated by the harmonic theory of Allen and Feldman, in r²SCAN+rVV10 without spin, by our plane-wave PAW DFT code. That relaxed the cell's atoms again at its volume, to 0.003 eV/Å, and found its force constants by perturbation theory, at 300 eV and Γ. They were interpolated to 4×4×4 wavevectors, with the long-ranged forces of the Born charges. A mode's diffusivity sums its couplings to the others by the heat flux, and we gave that sum's delta function a Gaussian's standard deviation of 0.32 meV, which is four spacings of the lower half of the modes. The modes have Bose–Einstein statistics, and the structure is frozen at every temperature. Anharmonicity, the long free paths of sound waves, any electrons' heat and a film's interfaces are left out.", "known_error": "It usually reads low, and it failed its check on changes. For about 35 chalcogenide glasses and films at room temperature, it gave a median of about 0.75 of the measured value, and 0.6 to 1.15 for eight in ten. Most bulk selenides read about 0.7, as did Ge₂Sb₂Te₅, the best-measured film, while one laboratory's films and two Te-rich glasses mostly read high. It followed the changes among bulk Ge–Ga–Se glasses, but among like tellurides it did worse than assuming none. Other temperatures are unchecked, and many such glasses soften or crystallise below 600 K. Those checks were on cells that learned potentials had cooled, and none has tested cells that DFT cooled.", "at_300_k_w_per_m_k": 0.123, "along_x_y_and_z_at_300_k_w_per_m_k": [0.123, 0.132, 0.115], "by_temperature_w_per_m_k": {"100 K": 0.115, "150 K": 0.12, "200 K": 0.122, "250 K": 0.123, "300 K": 0.123, "400 K": 0.124, "500 K": 0.124, "600 K": 0.124}}, "dielectric_response": {"method": "Perturbation theory in r²SCAN+rVV10 by our DFT code, on one shifted k-point, with the ions' part from the harmonic modes at Γ. One soft mode can dominate that part in a cell.", "known_error": "These weren't checked against measurements, and defect levels in a quenched cell's gap can inflate them. In 99 chalcogenide cells the electronic constant was a median 6% above that of a method in VASP, and the static one 9%.", "electronic_dielectric_constant": 8.38, "static_dielectric_constant": 11.9, "mean_born_charges_e": {"Sb": 2.59, "Se": -0.55}}, "run_times": ["r²SCAN+rVV10 relaxation, perturbation theory with a field and Allen–Feldman sums in our DFT code (103 atoms): 7,750 s on 16 vCPUs (Intel Xeon)."]}